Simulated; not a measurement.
{"property": "core-level binding energies and their shifts (XPS)", "surface": "hydroxylated monoclinic ZrO₂(-111), with 4.5 bridging OH per nm²", "species": "Ru(chd)(CO)3 (tricarbonyl(1,3-cyclohexadiene)ruthenium), adsorbed whole. 1 of its O is bonded to 1 Zr of the surface. It accepts 1 hydrogen bond.", "structure_from": "r²SCAN+rVV10 in our DFT code relaxed it, after a search with a learned potential. It's the lowest structure found in which the adsorbate stays whole, and its reactions, which may lead lower, weren't searched for. In that functional it lies at -0.87 eV from the clean slab and the free adsorbate.", "series": ["Core levels after adsorption of compounds of Ru on hydroxylated monoclinic ZrO₂(-111), with 4.5 bridging OH per nm², changing the ligands", "Core levels after adsorption of Ru(chd)(CO)3 on hydroxylated crystalline oxides, changing the oxide"], "slab": "The slab was cut from the bulk crystal, with 3 trilayers, of which the lowest is held. Water was split on it, at places that were sought with the learned potential PET-MAD and ranked in r²SCAN+rVV10. Its back has the same ending, which is held too. Here its cell has 20 H, 81 O, 36 Zr, Ru and 9 C in all, on 1.33 nm², which makes 0.75 of the added species per nm². Every OH bridges two Zr, whereas half of those on the like face of HfO₂ are terminal, so the two differ in their sites as well as their cation.", "definition": "A binding energy is the energy that takes one electron out of that atom's core shell, with the other electrons relaxed and the nuclei held, as in the main line of an X-ray photoelectron spectrum (XPS). It counts from the clean face's vacuum level, with the substrate's own lines held where they are on the clean face, as spectra are aligned in practice. A measured spectrum counts from the sample's Fermi level, and so lies several eV lower, so it's the distances between the lines here, the substrate's included, that compare with one. A shift is this line less the other, so that a positive one is a higher binding energy. Its initial-state part is the change in the depth of the shell's Kohn–Sham level without a hole, and its final-state part is the rest, which is negative where the hole is better screened. Satellites, multiplets and vibrations are left out.", "method": "Plane-wave PAW DFT in VASP 6.6.1, in r²SCAN, HSE06 and PBEsol, all on that one structure, with a cutoff of 450 eV, real-space projectors, Gaussian smearing of 0.05 eV, the Γ point, and the Coulomb kernel cut off across the vacuum. The PAW files are H, O, Zr_sv, Ru and C. Each energy is the difference of two self-consistent total energies, with and without the hole (ΔSCF). The hole is spherical and has no spin, and the rest of the core is frozen. The runs have no spin. The electron leaves the slab. Our own classical correction turns the thin slab, with a hole in every cell, into a thick solid with one hole. It treats the hole as a charge in a layered dielectric (after Komsa and Pasquarello, Phys. Rev. Lett. 110, 095505, 2013), whose permittivity is the slab's own answer to a field in r²SCAN. With a hole the bands' fillings are held, with few or no empty bands, so VASP's warnings of too few bands and of their order are expected. The energy is minimised until a step gains under 3 meV, or for at most 16 steps (twice, if those still gain over 30), in PBEsol from the ground state's orbitals, and then in each other functional from the last one's. That aims at the state which grows out of the ground state, though where the hole pulls an empty level down, electrons can drift into it. Charges are Bader's, from critic2, and count the hole's own. They're only a rough guide to a shift, since a hole makes its atom's basin swell, and the border between two atoms of one element moves easily. So a species' gain of Bader electrons overstates what the hole draws from the slab, most of all where its atom is bonded to the surface. A bond here is a distance within about 0.4 Å of the sum of two covalent radii.", "scale": "The calculation gives only differences, so each functional is made to match one measured line of each element, which no shift depends on: Ru 3d5/2 at 280 eV from the Fermi level in ruthenium (as given by the X-Ray Data Booklet), with HSE06 made to match r²SCAN on RuCp2 gas instead; O 1s at 539.9 eV in H2O gas (as given by Ozaki et al., 2016); C 1s at 290.84 eV in CH4 gas (as given by Wang and Chong, 2025); Zr 3d5/2 at 178.8 eV from the Fermi level in zirconium (as given by the X-Ray Data Booklet), with HSE06 made to match r²SCAN on ZrCl4 gas instead. ", "known_errors": "Our lab check was on OH, water and small molecules on oxides, half of them on TiO₂. r²SCAN missed 14 measured shifts between two lines of one element in one sample by 0.30 eV on average, or 11% of their mean size (HSE06 by 0.31 eV and PBEsol by 0.29 eV), and by 1.1 at most, and had the right sign in 14 of the 14 of 0.2 eV or more. It missed 4 distances between lines of unlike elements by 0.34 eV on average, or 0.16% (HSE06 by 0.26 eV and PBEsol by 0.53 eV), and by 0.5 at most. That met our own marks. It had no case like this one, with such a species on this sort of substrate, so these values' errors may be larger. A transition metal's own line in a compound is less sure: r²SCAN missed 6 measured shifts of Ti, Cr, Fe and Co between gases by 0.45 eV on average, or 18% (HSE06 by 0.30 eV). The scale of Ru and Zr is set in a metallic crystal, and carries over to other materials less well. On such scales r²SCAN's binding energies of gases were off from measurements by -0.1 to +0.1 eV for Sn, -1.2 to -0.3 eV for Ti, -1.1 to -0.3 eV for Cr, +0.3 to +0.4 eV for Fe and +0.2 to +0.9 eV for Co (at most 0.3%), and no other element was tested. A distance between such a line and another element's has that error too, and shifts between like compounds should be surer. On the molecules by which we chose the PAW files, r²SCAN's shifts differed on average from those of all-electron PySCF, whose whole core relaxes, by 0.34 eV for Ru (5%; 3 molecules; 0.07 eV in the final-state part alone), 0.03 eV for O (2%; 8 molecules; 0.05 eV in the final-state part alone), 0.05 eV for C (1%; 10 molecules; 0.03 eV in the final-state part alone) and 0.05 eV for Zr (2%; 4 molecules; 0.05 eV in the final-state part alone). In tests on a few insulators and semiconductors, a line moved by 0.03 eV on average and 0.16 at most with the holes twice as far apart, at the same coverage (21 holes, in PBEsol); by 0.03 eV on average and 0.10 at most with a thicker slab (9 holes, in PBEsol); by 0.01 eV on average and 0.08 at most with a finer k-mesh (15 holes, in PBEsol); by 0.03 eV on average and 0.13 at most with a cutoff of 600 eV and exact projectors (9 holes, in r²SCAN). Between our thin slabs of one compound, the distance of the substrate's own lines from each other varies by up to about 0.4 eV (0.7 in SrTiO₃). No shift of a surface species from a free molecule was checked against measurements, and such a one also has the error of the face's vacuum level. The lines are for this coverage, and include the field of the species in the other cells. In three PBEsol tests outside metals, a quarter of the coverage moved a line by 0.14 to 0.37 eV, or 14 to 27% of the species' change to the vacuum level. A line also depends on its structure: bonds 0.02 Å shorter moved one molecule's Hf 4f by 0.22 eV.", "substrate": {"about": "Its own lines are of a hole on one atom near the clean slab's middle, which is only 5 Å under its outermost atoms, moved by their initial-state shifts to the mean of that element's atoms there.", "binding_energy_eV": {"Zr 3d5/2": {"r²SCAN": 186.1, "HSE06": 186.12, "PBEsol": 185.78}, "O 1s": {"r²SCAN": 534.66, "HSE06": 534.63, "PBEsol": 534.83}}, "standard_deviation_of_those_atoms'_levels_in_r²SCAN_eV": {"Zr": 0.05, "O": 0.22}, "electronic_permittivity_in_the_slab's_middle_in_r²SCAN": 4.9, "change_of_the_vacuum_level_from_the_clean_face's_in_r²SCAN_eV": -0.38}, "lines": [{"line": "Ru 3d5/2", "atom": "Ru1", "which_is": "Ru in Ru(chd)(CO)3, bonded to 7 C", "atoms_like_it_with_itself": 1, "bond_lengths_ang": {"C": "1.90 to 2.24"}, "height_over_the_clean_face's_outermost_heavy_atom_ang": 2.8, "binding_energy_eV": {"r²SCAN": 286.97, "HSE06": 286.82, "PBEsol": 286.73}, "shifts": [{"from": "free Ru(chd)(CO)3's Ru bonded to 7 C", "eV": {"PBEsol": -0.51}, "initial-state_part_in_r²SCAN_eV": 0.5, "final-state_part_in_r²SCAN_eV": -0.95}], "in_r²SCAN": {"bader_charge_without_and_with_the_hole_e": [0.72, 0.34], "species'_gain_of_bader_electrons_with_the_hole": 0.08, "correction_for_the_hole's_images_already_included_eV": 2.99}}, {"line": "O 1s", "atom": "O2", "which_is": "O in Ru(chd)(CO)3, bonded to C, and to Zr of the surface", "atoms_like_it_with_itself": 1, "bond_lengths_ang": {"C": [1.15], "surface Zr": [2.69]}, "height_over_the_clean_face's_outermost_heavy_atom_ang": 1.4, "binding_energy_eV": {"r²SCAN": 538.67, "HSE06": 538.72, "PBEsol": 538.64}, "shifts": [{"from": "the substrate's own line", "eV": {"r²SCAN": 4.01, "HSE06": 4.09, "PBEsol": 3.81}, "initial-state_part_in_r²SCAN_eV": 3.21, "final-state_part_in_r²SCAN_eV": 0.8}, {"from": "free Ru(chd)(CO)3's O bonded to C", "eV": {"r²SCAN": -0.5, "HSE06": -0.52, "PBEsol": -0.55}, "initial-state_part_in_r²SCAN_eV": 0.56, "final-state_part_in_r²SCAN_eV": -1.06}], "in_r²SCAN": {"bader_charge_without_and_with_the_hole_e": [-1.2, -0.73], "species'_gain_of_bader_electrons_with_the_hole": 0.09, "correction_for_the_hole's_images_already_included_eV": 2.91}}, {"line": "C 1s", "atom": "C3", "which_is": "C in Ru(chd)(CO)3, bonded to O and Ru", "atoms_like_it_with_itself": 3, "bond_lengths_ang": {"O": [1.15], "Ru": [1.9]}, "height_over_the_clean_face's_outermost_heavy_atom_ang": 1.7, "binding_energy_eV": {"r²SCAN": 292.49, "HSE06": 292.93, "PBEsol": 292.42}, "shifts": [{"from": "free Ru(chd)(CO)3's C bonded to O and Ru", "eV": {"r²SCAN": -0.56, "HSE06": -0.55, "PBEsol": -0.62}, "initial-state_part_in_r²SCAN_eV": 0.58, "final-state_part_in_r²SCAN_eV": -1.14}], "in_r²SCAN": {"bader_charge_without_and_with_the_hole_e": [0.95, 0.41], "species'_gain_of_bader_electrons_with_the_hole": 0.11, "range_of_the_like_atoms'_initial-state_shifts_from_this_one_eV": [-0.06, 0.01], "correction_for_the_hole's_images_already_included_eV": 2.94}}, {"line": "O 1s", "atom": "O4", "which_is": "O in Ru(chd)(CO)3, bonded to C", "atoms_like_it_with_itself": 2, "bond_lengths_ang": {"C": [1.14]}, "height_over_the_clean_face's_outermost_heavy_atom_ang": 5.3, "binding_energy_eV": {"r²SCAN": 538.83, "HSE06": 538.88, "PBEsol": 538.8}, "shifts": [{"from": "the substrate's own line", "eV": {"r²SCAN": 4.17, "HSE06": 4.25, "PBEsol": 3.97}, "initial-state_part_in_r²SCAN_eV": 3.16, "final-state_part_in_r²SCAN_eV": 1.01}, {"from": "free Ru(chd)(CO)3's O bonded to C", "eV": {"r²SCAN": -0.35, "HSE06": -0.37, "PBEsol": -0.4}, "initial-state_part_in_r²SCAN_eV": 0.5, "final-state_part_in_r²SCAN_eV": -0.85}], "in_r²SCAN": {"bader_charge_without_and_with_the_hole_e": [-1.15, -0.68], "species'_gain_of_bader_electrons_with_the_hole": 0.08, "correction_for_the_hole's_images_already_included_eV": 3.08}}, {"line": "C 1s", "atom": "C5", "which_is": "C in Ru(chd)(CO)3, bonded to H, 2 C and Ru", "atoms_like_it_with_itself": 4, "bond_lengths_ang": {"H": [1.09], "C": [1.43, 1.51], "Ru": [2.24]}, "height_over_the_clean_face's_outermost_heavy_atom_ang": 3.9, "binding_energy_eV": {"r²SCAN": 289.69, "HSE06": 289.7, "PBEsol": 289.8}, "shifts": [{"from": "free Ru(chd)(CO)3's C bonded to H, 2 C and Ru (the one at 290.13 eV in r²SCAN, 1.43, 1.51 and 2.22 Å from its heavy neighbours)", "eV": {"HSE06": -0.44, "PBEsol": -0.5}, "initial-state_part_in_r²SCAN_eV": 0.44, "final-state_part_in_r²SCAN_eV": -0.89}], "in_r²SCAN": {"bader_charge_without_and_with_the_hole_e": [-0.12, -1.16], "species'_gain_of_bader_electrons_with_the_hole": 0.08, "range_of_the_like_atoms'_initial-state_shifts_from_this_one_eV": [-0.13, 0.29], "correction_for_the_hole's_images_already_included_eV": 3.04}}, {"line": "C 1s", "atom": "C6", "which_is": "C in Ru(chd)(CO)3, bonded to 2 H and 2 C", "atoms_like_it_with_itself": 2, "bond_lengths_ang": {"H": [1.09, 1.1], "C": [1.51, 1.54]}, "height_over_the_clean_face's_outermost_heavy_atom_ang": 4.8, "binding_energy_eV": {"r²SCAN": 290.19, "HSE06": 290.18, "PBEsol": 290.2}, "shifts": [{"from": "free Ru(chd)(CO)3's C bonded to 2 H and 2 C", "eV": {"r²SCAN": -0.41, "HSE06": -0.41, "PBEsol": -0.46}, "initial-state_part_in_r²SCAN_eV": 0.33, "final-state_part_in_r²SCAN_eV": -0.74}], "in_r²SCAN": {"bader_charge_without_and_with_the_hole_e": [0.06, -1.06], "species'_gain_of_bader_electrons_with_the_hole": 0.07, "correction_for_the_hole's_images_already_included_eV": 3.17}}, {"line": "Zr 3d5/2", "atom": "Zr7", "which_is": "surface Zr bonded to 7 O, and to O of the species", "atoms_like_it_with_itself": 1, "bond_lengths_ang": {"O": "2.09 to 2.43", "species O": [2.69]}, "height_over_the_clean_face's_outermost_heavy_atom_ang": -1.2, "binding_energy_eV": {"r²SCAN": 186.61, "HSE06": 186.68, "PBEsol": 186.26}, "shifts": [{"from": "the substrate's own line", "eV": {"r²SCAN": 0.51, "HSE06": 0.56, "PBEsol": 0.47}, "initial-state_part_in_r²SCAN_eV": 0.5, "final-state_part_in_r²SCAN_eV": 0.01}], "in_r²SCAN": {"bader_charge_without_and_with_the_hole_e": [2.69, 2.72], "correction_for_the_hole's_images_already_included_eV": 2.46}}], "agreement_of_the_functionals": {"shifts_whose_sign_they_agree_on": 9, "shifts_whose_sign_they_disagree_on": 0, "their_mean_span": "0.11 eV, or 9% of the shifts' mean size"}, "clean_face's_top_atoms'_binding_energies_in_r²SCAN_eV": ["O bonded to H and 2 Zr, 0.0 Å deep: 535.68", "O bonded to H and 2 Zr, 0.3 Å deep: 536.22", "Zr bonded to 7 O, 1.2 Å deep: 186.55", "O bonded to 3 Zr, 1.2 Å deep: 534.07", "Zr bonded to 6 O, 1.7 Å deep: 185.88", "O bonded to 4 Zr, 2.6 Å deep: 534.58", "Zr bonded to 7 O, 2.0 Å deep: 186.24", "O bonded to 3 Zr, 1.8 Å deep: 534.34", "O bonded to 3 Zr, 2.8 Å deep: 534.17"], "structure": {"about": "In Å, with z along the outward normal. The atoms with lines are numbered, and the rest of the species and the slab's nearest atoms follow.", "cell_ang": [[11.97, 0.0, 0.0], [-4.981, 11.115, 0.0], [0.0, 0.0, 27.0]], "atoms": ["Ru1 0.00 0.00 0.00", "O2 -0.04 -2.74 -1.34", "C3 -1.38 0.71 -1.09", "O4 -1.64 -0.48 2.53", "C5 1.89 -0.33 1.15", "C6 1.29 1.95 2.03", "Zr7 -0.24 -3.26 -3.98", "C 1.92 0.59 2.36", "C 2.19 0.19 -0.14", "C 1.59 1.44 -0.45", "C 0.79 1.99 0.60", "H 2.03 2.75 2.16", "H 0.47 2.17 2.71", "H 2.96 0.71 2.67", "H 1.40 0.11 3.19", "H 2.19 -1.36 1.34", "H 2.73 -0.37 -0.90", "H 1.67 1.88 -1.44", "H 0.19 2.86 0.34", "C -1.06 -0.31 1.56", "C -0.05 -1.70 -0.84", "O -2.27 1.15 -1.68", "H -3.66 0.07 -2.53", "O 0.87 -3.96 -5.60", "O -1.03 -5.27 -3.97", "O -1.86 -3.13 -5.41", "O 2.19 3.23 -3.05", "O -1.22 -1.33 -3.70", "H 3.74 0.88 -2.43", "O 1.54 -4.26 -3.07", "O 1.31 -1.59 -3.93", "O 4.14 0.07 -2.77", "O -2.33 -3.65 -2.79", "H 2.02 -3.67 -2.49", "H 2.70 3.92 -2.61", "O -4.18 -0.55 -3.06", "O -1.51 3.80 -2.78", "H -2.81 -2.92 -2.40", "O -0.34 2.14 -4.00", "Zr -2.43 2.70 -4.46", "O -4.36 2.11 -3.95", "Zr -3.11 -4.70 -4.50", "O 2.06 0.81 -4.51", "O -2.09 0.67 -5.11", "Zr 2.64 -5.01 -4.80", "Zr 0.06 0.17 -4.42"]}, "run_times": ["the ground state of a slab in VASP, in PBEsol and then r²SCAN and then HSE06, with its answer to a field (147 atoms): 5,171 s on 16 vCPUs (AMD EPYC).", "a core hole of a slab in VASP, in PBEsol and then r²SCAN and then HSE06, 7 runs (147 atoms): 2,027 to 2,861 s each on 16 vCPUs (AMD EPYC, Intel Xeon)."]}